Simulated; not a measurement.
{"formula": "YMg2Al2", "space_group": "I4/mmm", "property": "plasma frequency and Fermi velocity", "method": {"name": "r²SCAN", "program": "The DFT code and BoltzTraP2 26.3.1", "known_error": "In our tests on 28 metals, its plasma frequencies missed the measured ones by 13% in the median and were mostly too high, most of all in the magnets Fe and FeSn, at 1.7 and 2.6 times the measured."}, "notes": ["BoltzTraP2 interpolated the bands from 444 irreducible k-points. The sums over the Fermi surface are at 300 K, without spin–orbit coupling. The plasma frequency is Drude's, unscreened. All electrons are taken to have one mean free path λ, which isn't calculated. Correlations that make electrons heavier are left out."], "values": {"plasma_frequency_eV": 4.4, "rms_fermi_velocity_1e5_m_per_s": 7.29, "resistivity_times_mean_free_path_1e-16_ohm_m2": 19.7, "lowest_plasma_frequency_eV": 4.36, "highest_plasma_frequency_eV": 4.42, "resistivity_times_mean_free_path_along_best_axis_1e-16_ohm_m2": 18.9, "resistivity_times_mean_free_path_along_worst_axis_1e-16_ohm_m2": 20.1}, "structure": {"cell": {"a": 4.298, "c": 12.153}, "sites": [["Y", "2a", 0, 0, 0], ["Mg", "4d", 0, 0.5, 0.25], ["Al", "4e", 0, 0, 0.3983]], "relaxed_in": "r²SCAN", "starting_structure": "a calculated one from the Alexandria database"}, "ground_state": {"method": "r²SCAN", "program": "dft", "energy_above_hull_meV_per_atom": 131, "magnetic_order": "none"}, "notes_on_the_results": {"notes": ["The plasma frequency is 4.42 eV in the ab plane and 4.36 along c, with a root mean square of 4.40. On their own k-mesh, these sums have 0.31 states per eV and atom at the Fermi level.", "The resistivity times λ is 20.1 × 10⁻¹⁶ Ω m² in the ab plane and 18.9 along c, with a harmonic mean of 19.7."]}, "run_times": {"this_property": ["r²SCAN single point with band energies, 4 runs (5 atoms, 400 k-points): from 8 s (bands at 87 k-points) to 15 s (bands at 320 k-points) on 4 vCPUs (Intel Xeon), summing to 49 s.", "r²SCAN single point with band energies (5 atoms, 400 k-points, bands at 444 k-points): 10 s on 16 vCPUs (Intel Xeon).", "BoltzTraP2, band interpolation and Boltzmann transport, 3 runs (5 atoms, 5 bands): from 9 s (444 irreducible k-points) to 12 s (180 irreducible k-points) on 4 vCPUs (AMD EPYC), summing to 31 s.", "Together these used 8.0 vCPU-minutes."]}}